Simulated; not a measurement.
{"property": "adsorption energy", "adsorbate": "H2S", "adsorbate_name": "hydrogen sulfide", "adsorbate_formula": "H2S", "surface": "bare bixbyite Y₂O₃(111)", "series": ["Adsorption of the hydrides of Si, P, S and Cl on bare bixbyite Y₂O₃(111), changing the element", "Adsorption of H2S on bare oxides, changing the oxide", "Adsorption of H2S on bixbyite Y₂O₃(111), changing how the surface is ended"], "definition": "The energy of the slab with one adsorbate, less those of the relaxed clean slab and the free adsorbate, so that a negative one means binding. It has no zero-point, thermal or spin–orbit term.", "method": "Plane-wave PAW DFT, with a dipole correction and Gaussian smearing of 0.01 eV, extrapolated to none. r²SCAN+rVV10 relaxed the slabs at a cutoff of 570 eV with the Γ point. rev-vdW-DF2, RPBE-D3, HSE06-D3 and ωB97M-V are self-consistent single points on those structures, at 510 eV (570 for ωB97M-V). D3 is the dftd3 library's, with zero damping for RPBE and Becke–Johnson damping for HSE06. The free adsorbate is in a box, at Γ. The DFT code's cutoffs are the middle of a smooth edge, and its single points have its search for lower electronic states. The slab's runs have no spin, and that with the adsorbate was tested for a magnetic state.", "slab": "The slab was cut from the bulk crystal, with 3 trilayers, of which the lowest is held. Its back is bare and relaxed. Its cell has 72 O and 48 Y, and one adsorbate on one side, which is 0.52 per nm².", "search": "The learned potential PET-MAD with D3 proposed poses from 80 starts and 24 further moves, and a second search proposed other sites for a product. DFT took a few steps in 18 trials, and went on to relax 13. The search was for the whole molecule, and didn't look for its reactions, whose products may lie much lower. Starts were put in contact, so a barrier may lie between the gas and a structure here.", "known_errors": "Against 25 measured energies of small molecules on bare MgO, TiO₂ and ZnO, r²SCAN+rVV10 passed our check. It missed them by 0.12 eV on average (20% of their mean), always binding too strongly, and changes between like cases by 0.08 eV (23%). The other methods' errors in the energies were 9% in rev-vdW-DF2, 17% in RPBE-D3, 24% in HSE06-D3 and 19% in ωB97M-V. None of those adsorbates had S, so this case counts as unchecked. In 76 adsorptions of molecules on silicon and, less often, its oxide and nitride, mostly weak ones, the mean differences from our values corrected to CCSD(T) were 8% (0.05 eV) for r²SCAN+rVV10, 10% for rev-vdW-DF2, 12% for ωB97M-V, 15% for RPBE-D3 and 17% for HSE06-D3. In 70 random cases, two searches that were at least as thorough as this one differed by over 0.05 eV in five (by up to 1.2 eV, or about 50%), and in a sixth only one of them found a minimum with the molecule whole. So a lower structure is missed in a few per cent or more. In 25 cases, 1.3 to 2 times the area moved the energy by 0.02 eV on average (1%), and 0.19 at most. In 27 cases on nine crystalline faces, a slab half as thick again moved it by 0.01 eV on average (1%) and 0.08 at most, but on rutile TiO₂(110) the thickness moved it by up to 0.3 eV (12%).", "adsorption_energy_eV": {"r²SCAN+rVV10": -0.42, "rev-vdW-DF2": -0.35, "RPBE-D3": -0.39, "HSE06-D3": -0.5, "ωB97M-V": -0.36}, "agreement": "The 5 functionals agree on the sign. They span 0.15 eV, or 36% of r²SCAN+rVV10's value.", "lower_product_from_another_start": {"about": "So in r²SCAN+rVV10 the whole adsorbate is at best metastable. The barrier to this wasn't calculated and may be high, and other products may lie lower.", "binding": "It is split into SH (bonded to the surface's Y) and H (bonded to the surface's O). Within the adsorbate 1 S–H bond opened.", "energy_from_the_same_zero_eV": {"r²SCAN+rVV10": -2.72, "rev-vdW-DF2": -2.43, "RPBE-D3": -2.28, "HSE06-D3": -2.84, "ωB97M-V": -2.86}}, "in_r²SCAN+rVV10": {"geometry": {"about": "A bond here is a distance within 0.4 Å of the sum of two covalent radii, or 0.3 Å with H.", "binding": "No atom of it is within bonding distance of the surface. It donates 2 hydrogen bonds.", "hydrogen_bonds_ang": [{"adsorbate S–H···O": 2.02}, {"adsorbate S–H···O": 2.12}], "height_of_its_lowest_S_over_the_outermost_O_ang": 2.64, "its_most_changed_bonds_free_and_adsorbed_ang": {"S–H": [[1.341, 1.362], [1.341, 1.356]]}, "largest_move_in_the_slab_but_for_H_ang": {"O": 0.05}, "shortest_distance_to_its_periodic_images_ang": 13.08}, "parts_of_the_energy_eV": {"straining_the_slab": 0.02, "straining_the_adsorbate": 0.01, "joining_the_two_in_those_shapes": -0.45}, "rVV10's_term_within_the_whole_eV": -0.12, "bader_charges_e": {"net_on_the_adsorbate's_atoms": -0.06, "at_its_closest_bonds_before_and_after": {"adsorbate H (which had bonds to 1 S)": [-0.03, 0.08], "surface O (which had bonds to 3 Y)": [-1.44, -1.43]}}, "dipole_of_the_free_adsorbate_debye": 1.01, "shift_of_the_vacuum_level_on_adsorption_eV": 0.35, "vibrations": {"about": "Harmonic and unscaled. The slab is fixed. Modes against the surface are rough, and those under 100 cm⁻¹ aren't listed.", "free_per_cm": [2717, 2702, 1202], "adsorbed_per_cm": [2519, 2442, 1236, 428, 394, 333], "change_of_zero_point_energy_on_adsorption_eV": 0.06}, "structure": {"about": "In Å, from the slab's nearest atom, with z along the outward normal.", "cell_ang": [[14.966, 0.0, 0.0], [-7.483, 12.961, 0.0], [0.0, 0.0, 25.0]], "adsorbate": ["S 1.55 1.32 2.63", "H 0.70 0.70 1.77", "H 1.96 2.16 1.64"], "nearest_atoms_of_the_slab": ["O 0.00 0.00 0.00", "O 2.04 3.00 -0.31", "Y 1.73 0.91 -1.07", "O 3.73 0.24 -0.52", "Y -1.79 1.06 -0.77", "Y 0.08 3.91 -0.90", "Y 3.62 4.41 -0.83", "O -1.76 3.14 -0.02", "Y -0.25 -1.98 -0.91", "O -0.08 2.10 -2.09"]}}, "orbital_levels_from_the_vacuum_eV": {"about": "A thin slab's edges differ from a thick crystal's, and may be those of either face. An empty level within 1.2 eV of the vacuum is left out.", "r²SCAN+rVV10": {"clean_slab_over_the_whole_zone": {"highest_filled": -5.7, "lowest_empty": -2.19}, "free_adsorbate": {"highest_filled": -6.54}, "with_the_adsorbate_on_the_mesh": {"highest_filled": -5.71, "lowest_empty": -2.53, "shares_of_those_on_the_adsorbate": [0.92, 0.01]}}, "HSE06": {"clean_slab_over_the_whole_zone": {"highest_filled": -6.37, "lowest_empty": -1.99}, "free_adsorbate": {"highest_filled": -7.17}, "with_the_adsorbate_on_the_mesh": {"highest_filled": -6.25, "lowest_empty": -2.33, "shares_of_those_on_the_adsorbate": [0.94, 0.01]}}}, "runs_below": "They are those on the slab with its adsorbate, and any that ran out of memory. The references' had like inputs, and are left out with their warnings. The first steps were stopped after six on purpose, which the DFT code can call a failure.", "run_times": ["search for poses with the learned potential PET-MAD-S 1.6.0 and D3 (123 atoms): 575 s on 16 vCPUs (Intel Xeon).", "r²SCAN+rVV10 first steps from several poses in the DFT code, 6 runs (123 atoms): 195 to 504 s each on 8 vCPUs (AMD EPYC, Intel Xeon).", "r²SCAN+rVV10 relaxation, 12 runs (123 atoms): 162 to 596 s each on 8 vCPUs (AMD EPYC, Intel Xeon).", "relaxations with a learned potential, and not DFT (123 atoms): 40 s on one shared H100.", "r²SCAN+rVV10 forces at displaced structures, for vibrations, in the DFT code (123 atoms): 530 s on 8 vCPUs (AMD EPYC).", "run in the DFT code that needed more memory, 2 runs: 140 to 240 s each on 8 vCPUs (AMD EPYC).", "r²SCAN+rVV10 single point, 2 runs (123 atoms): 188 to 255 s each on 16 vCPUs (AMD EPYC).", "rev-vdW-DF2 and RPBE single points, 2 runs (123 atoms): 57 to 82 s each on 8 vCPUs (AMD EPYC).", "HSE06 single point, 2 runs (123 atoms): 15 to 19 s each on one H200.", "ωB97M-V single point, 2 runs (123 atoms): 31 to 39 s each on one H200."]}